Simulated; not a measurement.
{"formula": "ScAuSn", "space_group": "F-43m", "property": "point defect", "of": {"defect": "Ba on Au's site"}, "method": {"name": "r²SCAN supercell at one k-point, searched from several starting structures in PBEsol, corrected for its size, and set against HSE06's band edges", "program": "VASP 6.6.1, with our DFT code for the band edges and the permittivity, and pydefect 0.10.1 for the correction", "known_error": "Twenty donors' levels were 0.15 eV from measured ones on average, but the seven deeper than 0.1 eV were 0.4 off and the worst 1.4; formation energies were 0.5 eV off for Schottky and Frenkel pairs, nearly all in halides, and a like calculation of neutral oxygen vacancies was 0.8 eV off."}, "notes": ["The remaining notes are on the crystal's structure and ground state.", "In an intermetallic compound, boride, carbide or silicide of a transition metal, the gap in r²SCAN can be too wide as well as too narrow.", "With spin–orbit coupling a gap in r²SCAN is usually too narrow, so it needn't be nearer the real one than the gap without."], "caution": "Some of these results are doubtful; see the notes after them.", "structure": {"cell": {"a": 6.464}, "sites": [["Sc", "4a", 0, 0, 0], ["Au", "4c", 0.25, 0.25, 0.25], ["Sn", "4b", 0.5, 0.5, 0.5]], "relaxed_in": "r²SCAN", "starting_structure": "a measured one from the Crystallography Open Database"}, "values": {"host_band_gap_eV": 0.31, "stable_charges": [1, 0], "transition_levels": [{"charges": "+1/0", "above_valence_band_eV": 0.09, "below_conduction_band_eV": 0.21}], "formation_energy_with_fermi_level_at_valence_band_top_eV": {"+1": 6.32, "0": 6.41}, "formation_energy_with_fermi_level_in_mid_gap_eV": 6.41, "growth_for_these_energies": {"favours_the_defect": "most", "chemical_potentials_from_elements_at_0_K_eV": {"Ba": -0.85, "Au": -1.01}, "in_equilibrium_with": ["solid ScAu from the Materials Project", "solid BaSn from the Materials Project", "solid Sc₅Sn₃ from the Materials Project"]}, "unpaired_electrons": {"+1": 0, "0": 1}}, "ground_state": {"method": "r²SCAN", "program": "our DFT code", "energy_above_hull_meV_per_atom": 0, "magnetic_order": "none"}, "notes_on_the_results": {"notes": ["Charges from +1 to −1 were calculated, in a supercell of 48 atoms whose images lie 11.2 Å apart. There, at one mean-value k-point, away from Γ, VASP relaxed 16 defect structures with PBEsol, and then, with r²SCAN, the best at each charge that the defect held. A relaxation stops, often at its first step in the second functional, once it is predicted to gain under 4 meV more in the first or 8 meV in the second, and that gain is counted. One that runs out of steps may have up to 50 meV left. The size correction (after Kumagai and Oba) uses a static permittivity of 19.9.", "Aligned by the mean electrostatic potential, HSE06's valence-band top lies 0.01 eV below r²SCAN's, and its conduction-band bottom 0.07 eV above r²SCAN's, whose gap is 0.23 eV with the supercell's settings. These values leave out spin–orbit coupling, which narrows the ground state's gap by 0.14 eV. Unless it is said below, a deep level stays put while those edges move, so its depth changes by that edge's shift.", "At a charge of 0 the electron has a wide orbital made of the band's own states, so that electron's energy is counted from the conduction-band bottom, and moves with it from r²SCAN to HSE06.", "At a charge of +1, it has 3 Sc at 2.94 to 3.34 Å, 3 Sn at 3.19 to 3.51 Å and 2 Au at 3.32 to 3.38 Å, where Au had 4 Sc at 2.80 Å and 4 Sn at 2.80 Å (of which 1 Sc is now 4.05 Å away and 1 Sn is now 3.65 Å away), and lies 1.5 Å off the site, and one Sn atom has moved 1.8 Å away from the defect's site, and two Sn have formed a bond of 3.27 Å. At a charge of 0, with one unpaired electron and 66% of the atoms' spin on three Sc and one Ba, it has 3 Sc at 2.95 to 3.19 Å, 4 Sn at 3.21 to 3.48 Å and 3 Au at 3.42 to 3.57 Å, where Au had 4 Sc at 2.80 Å and 4 Sn at 2.80 Å (of which 1 Sc is now 4.09 Å away), and lies 1.5 Å off the site, and one Sn atom has moved 1.9 Å away from the defect's site, and two Sn have formed a bond of 3.24 Å.", "At a charge of −1 the extra electrons spread widely from each of the search's usual starting structures that settled in PBEsol, whose conduction band lies too low. So three distorted starting structures were relaxed again at a k-point where that band lies 0.54 eV higher. None gave a settled structure with those electrons localised in the gap. A DX centre isn't ruled out.", "With the Fermi level at the valence-band top, the formation energy is 6.76 eV at a charge of −1. By these runs that charge is never stable, and in a larger cell the defect may not keep it.", "The level (+1/0) lies so near the valence-band top that the charge +1 may not be stable. Only the nearest neighbours are listed, so longer bonds may be left out."]}, "run_times": {"this_property": ["Our DFT code, r²SCAN single point (3 atoms, 5×5×5 k-mesh): 7 s on 4 vCPUs (AMD EPYC).", "Our DFT code, HSE06 single point with band energies (3 atoms, 6×6×6 k-mesh, bands at 1 k-point): 11 s on 16 vCPUs (AMD EPYC).", "Our DFT code, r²SCAN single point with band energies (3 atoms, 7×7×7 k-mesh, bands at 4 k-points): 8 s on 4 vCPUs (AMD EPYC).", "Our DFT code, r²SCAN DFPT Γ-point phonons, permittivity and Born charges with their ground state (3 atoms, 7×7×7 k-mesh, further k-points of its own for the field's response): 19 s on 4 vCPUs (AMD EPYC).", "pydefect, finite-size charge corrections, 12 runs: 2 to 3 s each on 4 vCPUs (AMD EPYC), summing to 26 s.", "Its runs, timed or not, include those on the perfect crystal, and any on an element, but not those behind its hull of competing phases."]}}